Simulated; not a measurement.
{"formula": "CrRh3Se4", "space_group": "P-43m", "property": "band gap", "method": {"name": "HSE06, without phonons or spin–orbit coupling", "program": "dft", "known_error": "In our tests HSE06 left no gap in two magnets that are measured to have one of about 1 eV or more."}, "notes": ["The calculation keeps the crystal's symmetry, so it could miss a gap that needs orbitals or charges to order, or atoms to pair.", "The remaining notes are on the crystal's structure and ground state.", "Without a U, r²SCAN can turn an insulating sulfide or selenide with moments into a metal, as r²SCAN did GaV₄S₈ in our tests, though most such metals had no gap in HSE06 either.", "r²SCAN can give a metal moments that are too large, or that the real one lacks, and can choose the wrong order."], "caution": "The crystal's structure or ground state is in some doubt; see the notes after the results.", "structure": {"cell": {"a": 5.592}, "sites": [["Cr", "1a", 0, 0, 0], ["Rh", "3d", 0.5, 0, 0], ["Se", "4e", 0.2457, 0.2457, 0.2457]], "relaxed_in": "r²SCAN", "starting_structure": "a calculated one from the Alexandria database"}, "values": {"band_gap_eV": 0.0}, "ground_state": {"method": "r²SCAN", "program": "dft", "energy_above_hull_meV_per_atom": 199, "band_gap_eV": 0.0, "magnetic_order": "antiferromagnetic", "kind_of_order_is_decided_in_this_method": false}, "notes_on_the_results": {"notes": ["The remaining notes are on the crystal's structure and ground state.", "The magnetic order is undecided, since the lowest states are too close to rank with confidence."]}, "run_times": {"this_property": ["HSE06 single point with band energies, 2 runs (16 atoms, 75 k-points, bands at 8 k-points, spin-polarised): 2.0 to 4.4 min each on 32 vCPUs.", "PBEsol+U single point, 2 runs (16 atoms, 8 k-points, spin-polarised): 14 to 19 s each on 4 vCPUs (AMD EPYC).", "PBEsol+U search for the lowest filling of the orbitals (16 atoms, 8 k-points, spin-polarised, light settings): 85 s on 4 vCPUs (AMD EPYC).", "Together these used 3.6 vCPU-hours."]}}